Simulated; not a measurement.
{"formula": "Fe2ZnC", "space_group": "R-3m", "property": "altermagnetism and spin splitting", "method": {"name": "r²SCAN", "program": "dft", "known_error": "Its classing of a given order agreed with a second analysis for all 137 antiferromagnets in our tests, so it is as sure as the calculated order and structure."}, "notes": ["The remaining notes are on the crystal's structure and ground state.", "r²SCAN puts the magnetic metals Cr, Fe and Co too low in energy beside many of their compounds, so one that has been made can seem unstable, most of all where that element is among its competing phases.", "r²SCAN can give a metal moments that are too large, or that the real one lacks, and can choose the wrong order."], "structure": {"cell": {"a": 2.791, "c": 18.763}, "sites": [["Fe", "6c", 0, 0, 0.2217], ["Zn", "3a", 0, 0, 0], ["C", "3b", 0, 0, 0.5]], "relaxed_in": "r²SCAN", "starting_structure": "a calculated one from the Alexandria database"}, "values": {"is_altermagnet": false, "largest_spin_moment_within_a_sphere_μB": 1.67}, "ground_state": {"method": "r²SCAN", "program": "dft", "energy_above_hull_meV_per_atom": 184, "magnetic_order": "antiferromagnetic"}, "notes_on_the_results": {"notes": ["In the calculated order, spins are parallel out to 3.83 Å, and opposed in all of the Fe–Fe pairs at 4.49 Å and in none at 4.74 Å. The real crystal's pattern can be another.", "It isn't an altermagnet, since a translation takes one spin's atoms to the other's, which makes the two spins' bands the same at every k-point. None of the orders that were searched is one."]}}